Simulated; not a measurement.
{"material": "amorphous SiO₂/largely crystalline HfO₂ with an oxide layer of Ga", "family": "dipole layers between amorphous silica and largely crystalline hafnia", "design": {"dopant": "Ga", "codopant": null, "share": 50}, "added_cations_1e14_per_cm2": {"Ga": 7.26}, "method": "Learned potentials made this structure. NEP89 quenched the two films, and PET-MAD relaxed them, and then, with every mass set to 25 u, melted the middle of the stack at 5000 K, held it at 3200 K for 4.5 ps, cooled it to 1400 K in 9 ps and then to 100 K, and relaxed it. r²SCAN at 500 eV (PAW, Γ point, dipole correction) then relaxed it for up to 12 steps, towards 0.12 eV/Å. Atoms tagged 0 stayed where the potentials put them, and those tagged 2 moved as one body. The undoped stacks' and crystalline oxides' values were calculated beforehand in the DFT code, with the same PAW files. A threshold shift is the vacuum step of a blank, which is the same stack with a layer of HfO₂, less this stack's.", "check_against_measurements": "This method missed its check: for six elements, differences between mean shifts were 0.32 V off, where 0.25 was allowed and predicting no change gives 0.44. That supports a large change's direction, and not its size. The other quantities are unchecked. No measured shift was compared for Ga.", "limits": "There is no silicon channel, gate metal or fixed charge, and the layer was put at the interface by hand. The potentials have no explicit long-range electrostatics. PET-MAD's energies favour large dipoles more than r²SCAN's do, so it probably exaggerates differences between layers. The slab's free faces can set its gap. The melt's height is fixed by an assumed volume for each oxide, which the added thickness mostly repeats.", "note": "This is one small glass. Its step scatters from glass to glass by 0.6 to 1.2 V, depending on the layer, so only the mean of many is a prediction. A state's shares are as the DFT code divides it among the atoms, and another division would give other shares.", "zero_of_the_shifts": "The blank only adds HfO₂ to HfO₂, which should shift nothing, yet its vacuum step lies 0.26 ± 0.05 V from that of the stack with no layer, for an unknown cause. So the zero of these shifts is unsure by about that much, and those from the blank were mostly more negative than the measured ones.", "threshold_shift_of_all_cells_V": {"mean": 0.137, "standard_error": 0.067, "cells": 128, "mean_from_the_stack_with_no_layer": 0.402}, "r2SCAN": {"vacuum_step_hafnia_less_silica_eV": -2.376, "slab_gap_eV": 3.99, "highest_filled_state_shares": {"Si": 0.02, "O": 0.95, "Hf": 0.0, "Ga": 0.03}, "lowest_empty_state_shares": {"Si": 0.0, "O": 0.44, "Hf": 0.5, "Ga": 0.06}, "threshold_shift_V": 0.354, "largest_force_left_eV_per_angstrom": 0.106, "dopants": {"Ga": {"effective_coordination_number": 4.0, "oxygen_bond_angstrom": 1.879, "share_of_its_oxygens_on_Si": 0.32, "share_of_its_oxygens_on_Hf": 0.71}}, "Si_O_Si_bridges": 42, "oxygens_on_one_Si": 12, "O_O_bonds": 0}, "structure_from_the_learned_potentials": {"cell_angstrom": [10.5, 10.5, 29.0], "elements": "Si O Si O Si O Si Si O O O Si O Si O O O Si O O O O Si O Si O O O O Si O O O O O O Si Si Si Si Si O O O O O Si O O O O O O O O O Si O O O Si Si O O O Si O Si O O Si Si O O Hf Hf O O Hf O Hf O O O O Hf Hf O Hf O Hf O O Hf O O O O O Hf O Hf O O O O Hf O O O O Hf O O Hf O O Hf Hf O O Hf O Hf Hf O Hf O O O Hf O O O Hf O O O O O O Hf Hf O Ga O Ga O Ga Ga O O Ga Ga O O O O O O Ga O Ga O", "tags": "01010000111111011111110110011001001011101000011110000010000101001101001012122112212112211222111221112121111122121111221112221212122122122212122211111111111111111111", "positions_angstrom": [[3.743, 9.258, 7.466], [4.746, 0.633, 10.606], [0.996, 9.025, 6.625], [3.641, 2.986, 11.222], [5.669, 6.847, 7.632], [3.729, 0.395, 7.68], [1.188, 6.043, 6.305], [9.689, 3.949, 6.074], [6.907, 9.565, 12.431], [4.709, 1.799, 16.136], [8.187, 3.038, 12.6], [8.716, 1.402, 9.455], [1.578, 7.869, 10.766], [3.384, 3.936, 12.529], [6.398, 7.084, 9.057], [5.71, 7.255, 12.788], [1.044, 7.717, 13.621], [5.099, 6.085, 13.728], [0.396, 4.547, 10.027], [8.989, 0.235, 10.505], [6.254, 5.667, 14.816], [4.033, 10.01, 15.239], [3.985, 4.706, 6.427], [10.097, 9.035, 12.025], [5.232, 0.664, 15.03], [5.349, 4.508, 5.501], [6.988, 3.467, 7.334], [8.71, 2.866, 10.123], [2.013, 1.763, 16.572], [10.188, 5.199, 8.739], [9.614, 4.097, 7.701], [9.27, 8.463, 16.194], [8.946, 6.193, 9.024], [3.477, 3.138, 6.665], [2.264, 5.009, 11.971], [4.702, 2.614, 8.747], [9.704, 2.595, 13.077], [7.162, 7.985, 12.584], [4.774, 2.239, 10.347], [4.295, 1.884, 7.362], [7.591, 3.468, 11.142], [2.595, 9.152, 6.317], [4.532, 5.652, 7.677], [8.241, 4.316, 5.368], [0.747, 9.041, 8.235], [9.785, 2.627, 14.689], [0.706, 4.904, 11.572], [7.828, 7.476, 11.184], [10.39, 6.284, 11.844], [8.18, 1.117, 6.33], [0.695, 7.567, 5.958], [9.844, 1.242, 8.34], [0.072, 10.287, 6.136], [0.232, 5.026, 5.488], [1.201, 10.342, 10.423], [2.716, 5.594, 5.902], [6.854, 4.629, 6.183], [5.634, 1.477, 6.55], [7.288, 1.22, 8.741], [6.204, 2.682, 10.985], [9.772, 1.103, 6.688], [10.338, 10.488, 11.367], [5.046, 8.304, 7.129], [3.22, 8.6, 8.859], [7.33, 5.007, 10.727], [7.623, 6.435, 9.978], [6.85, 6.189, 6.693], [1.725, 8.985, 9.574], [0.929, 5.877, 7.916], [10.278, 2.436, 5.89], [0.571, 7.737, 12.072], [7.044, 1.832, 7.245], [4.242, 1.252, 19.955], [3.057, 3.125, 21.619], [0.395, 1.526, 18.092], [1.808, 6.617, 23.205], [5.911, 4.872, 23.629], [1.228, 7.525, 16.307], [2.812, 10.032, 19.514], [0.661, 4.868, 23.632], [1.808, 3.119, 23.205], [9.472, 4.76, 19.973], [8.306, 3.119, 21.619], [6.956, 1.443, 19.747], [4.126, 10.138, 17.928], [9.72, 8.367, 22.101], [7.058, 3.12, 23.206], [4.096, 4.59, 16.363], [2.983, 3.006, 19.605], [0.664, 8.368, 23.626], [4.47, 8.371, 22.101], [5.585, 10.121, 21.816], [1.408, 10.015, 17.666], [7.643, 6.691, 15.703], [5.142, 1.174, 13.51], [0.663, 1.37, 23.628], [8.305, 6.622, 21.619], [1.538, 4.546, 15.887], [1.29, 3.432, 18.72], [5.54, 8.358, 18.015], [3.104, 4.873, 23.577], [7.9, 6.378, 19.467], [0.334, 6.616, 21.816], [9.346, 6.459, 18.038], [1.679, 8.358, 19.604], [6.793, 0.365, 15.382], [8.204, 10.228, 19.443], [9.522, 8.616, 19.745], [0.336, 3.12, 21.815], [3.055, 10.119, 21.618], [9.693, 3.44, 17.466], [9.721, 4.868, 22.102], [1.363, 6.179, 18.467], [3.869, 7.092, 17.667], [5.522, 1.429, 18.231], [4.266, 8.376, 19.934], [8.355, 1.373, 23.577], [1.807, 10.118, 23.202], [0.26, 8.056, 18.087], [9.538, 1.468, 19.826], [1.724, 1.213, 19.591], [9.721, 1.37, 22.102], [5.913, 1.37, 23.631], [7.057, 6.62, 23.204], [8.041, 3.136, 19.407], [3.105, 8.37, 23.576], [2.998, 6.734, 19.523], [3.105, 1.371, 23.57], [6.55, 6.088, 17.627], [8.352, 4.871, 23.574], [4.47, 4.871, 22.102], [4.454, 3.156, 18.344], [8.356, 8.37, 23.577], [8.305, 10.121, 21.62], [2.782, 6.186, 16.102], [5.584, 3.12, 21.817], [3.056, 6.62, 21.619], [5.914, 8.372, 23.628], [6.896, 4.716, 19.803], [0.332, 10.119, 21.816], [0.151, 3.768, 12.539], [4.473, 1.37, 22.1], [7.059, 10.12, 23.206], [5.584, 6.622, 21.814], [2.841, 0.071, 16.478], [8.056, 7.624, 13.908], [3.085, 3.105, 15.685], [3.744, 4.927, 19.992], [5.59, 4.453, 17.501], [10.24, 4.078, 15.662], [4.727, 4.809, 12.813], [2.951, 3.153, 13.867], [10.382, 7.471, 14.982], [0.08, 4.839, 18.467], [6.947, 8.159, 19.431], [3.775, 6.624, 14.508], [6.624, 8.32, 16.334], [6.844, 3.028, 17.704], [9.192, 0.208, 17.657], [6.698, 10.175, 18.004], [5.636, 0.222, 12.095], [9.488, 5.767, 15.319], [7.913, 9.84, 16.364], [10.304, 1.189, 12.469]]}, "structure_after_r2SCAN": {"cell_angstrom": [10.5, 10.5, 29.0], "elements": "Si O Si O Si O Si Si O O O Si O Si O O O Si O O O O Si O Si O O O O Si O O O O O O Si Si Si Si Si O O O O O Si O O O O O O O O O Si O O O Si Si O O O Si O Si O O Si Si O O Hf Hf O O Hf O Hf O O O O Hf Hf O Hf O Hf O O Hf O O O O O Hf O Hf O O O O Hf O O O O Hf O O Hf O O Hf Hf O O Hf O Hf Hf O Hf O O O Hf O O O Hf O O O O O O Hf Hf O Ga O Ga O Ga Ga O O Ga Ga O O O O O O Ga O Ga O", "tags": "01010000111111011111110110011001001011101000011110000010000101001101001012122112212112211222111221112121111122121111221112221212122122122212122211111111111111111111", "positions_angstrom": [[3.743, 9.258, 7.466], [4.78, 0.611, 10.542], [0.996, 9.025, 6.625], [3.673, 2.978, 11.166], [5.669, 6.847, 7.632], [3.729, 0.395, 7.68], [1.188, 6.043, 6.305], [9.689, 3.949, 6.074], [6.977, 9.588, 12.381], [4.888, 1.865, 15.99], [8.245, 3.053, 12.58], [8.719, 1.404, 9.448], [1.563, 7.828, 10.688], [3.454, 3.954, 12.444], [6.398, 7.084, 9.057], [5.836, 7.236, 12.643], [1.187, 7.736, 13.508], [5.227, 6.09, 13.602], [0.415, 4.546, 10.015], [8.994, 0.24, 10.505], [6.387, 5.696, 14.696], [4.203, 10.09, 15.065], [3.985, 4.706, 6.427], [10.116, 9.012, 11.999], [5.401, 0.743, 14.87], [5.349, 4.508, 5.501], [6.988, 3.467, 7.334], [8.728, 2.873, 10.105], [2.188, 1.832, 16.431], [10.188, 5.199, 8.739], [9.614, 4.097, 7.701], [9.452, 8.544, 16.038], [8.946, 6.193, 9.024], [3.477, 3.138, 6.665], [2.322, 5.028, 11.921], [4.702, 2.614, 8.747], [9.758, 2.582, 13.036], [7.262, 8.013, 12.485], [4.811, 2.222, 10.319], [4.295, 1.884, 7.362], [7.618, 3.475, 11.13], [2.595, 9.152, 6.317], [4.532, 5.652, 7.677], [8.241, 4.316, 5.368], [0.747, 9.041, 8.235], [9.875, 2.636, 14.648], [0.759, 4.894, 11.548], [7.934, 7.519, 11.097], [10.421, 6.253, 11.861], [8.18, 1.117, 6.33], [0.695, 7.567, 5.958], [9.844, 1.242, 8.34], [0.072, 10.287, 6.136], [0.232, 5.026, 5.488], [1.22, 10.326, 10.419], [2.716, 5.594, 5.902], [6.854, 4.629, 6.183], [5.634, 1.477, 6.55], [7.288, 1.22, 8.741], [6.247, 2.653, 10.967], [9.772, 1.103, 6.688], [10.352, 10.47, 11.346], [5.046, 8.304, 7.129], [3.22, 8.6, 8.859], [7.341, 5.02, 10.74], [7.628, 6.436, 9.954], [6.85, 6.189, 6.693], [1.732, 8.981, 9.549], [0.929, 5.877, 7.916], [10.278, 2.436, 5.89], [0.598, 7.718, 12.003], [7.044, 1.832, 7.245], [4.414, 1.334, 19.751], [3.234, 3.214, 21.415], [0.557, 1.61, 17.914], [1.985, 6.706, 23.001], [6.088, 4.96, 23.425], [1.405, 7.601, 16.159], [2.975, 10.126, 19.322], [0.838, 4.957, 23.427], [1.985, 3.208, 23.001], [9.66, 4.855, 19.781], [8.483, 3.208, 21.415], [7.146, 1.54, 19.539], [4.282, 10.208, 17.739], [9.897, 8.456, 21.897], [7.235, 3.208, 23.002], [4.245, 4.648, 16.183], [3.162, 3.094, 19.404], [0.84, 8.457, 23.421], [4.647, 8.46, 21.897], [5.762, 10.21, 21.611], [1.555, 10.096, 17.483], [7.794, 6.729, 15.562], [5.305, 1.289, 13.369], [0.84, 1.459, 23.424], [8.482, 6.711, 21.414], [1.665, 4.617, 15.764], [1.476, 3.529, 18.52], [5.703, 8.444, 17.837], [3.281, 4.962, 23.373], [8.073, 6.453, 19.272], [0.511, 6.705, 21.611], [9.522, 6.535, 17.848], [1.863, 8.446, 19.421], [6.961, 0.434, 15.211], [8.359, 10.306, 19.246], [9.693, 8.697, 19.558], [0.513, 3.209, 21.611], [3.231, 10.208, 21.413], [9.832, 3.493, 17.342], [9.898, 4.956, 21.898], [1.534, 6.265, 18.315], [4.045, 7.167, 17.478], [5.706, 1.519, 18.041], [4.447, 8.462, 19.742], [8.532, 1.462, 23.373], [1.984, 10.207, 22.998], [0.439, 8.15, 17.922], [9.722, 1.541, 19.643], [1.896, 1.306, 19.403], [9.898, 1.459, 21.897], [6.089, 1.458, 23.426], [7.233, 6.709, 23.0], [8.244, 3.218, 19.185], [3.282, 8.458, 23.372], [3.18, 6.818, 19.328], [3.282, 1.46, 23.366], [6.727, 6.14, 17.458], [8.529, 4.96, 23.37], [4.647, 4.96, 21.898], [4.65, 3.251, 18.168], [8.533, 8.459, 23.373], [8.482, 10.21, 21.416], [2.936, 6.246, 15.951], [5.761, 3.209, 21.612], [3.232, 6.709, 21.414], [6.09, 8.461, 23.424], [7.097, 4.782, 19.617], [0.509, 10.208, 21.611], [0.24, 3.725, 12.495], [4.65, 1.458, 21.895], [7.236, 10.209, 23.002], [5.761, 6.711, 21.61], [3.011, 0.146, 16.308], [8.168, 7.657, 13.795], [3.231, 3.168, 15.557], [3.917, 5.012, 19.795], [5.775, 4.513, 17.263], [10.385, 4.129, 15.513], [4.815, 4.802, 12.726], [3.026, 3.152, 13.766], [10.54, 7.513, 14.868], [0.259, 4.926, 18.275], [7.122, 8.237, 19.24], [3.914, 6.685, 14.36], [6.814, 8.387, 16.174], [7.03, 3.107, 17.49], [9.338, 0.294, 17.472], [6.845, 10.251, 17.829], [5.74, 0.256, 11.994], [9.642, 5.816, 15.178], [8.088, 9.904, 16.172], [10.326, 1.152, 12.47]]}, "run_times": ["melt and quench of 2 cells with the learned potential PET-MAD, 64 runs (164 atoms): 2,658 to 6,344 s each on 4 vCPUs (AMD EPYC, Intel Xeon).", "r²SCAN relaxation, 128 runs (164 atoms): 89 to 1,094 s each on 16 vCPUs (AMD EPYC, Intel Xeon).", "HSE06 single point, 4 runs (164 atoms): 358 to 728 s each on 16 vCPUs (AMD EPYC, Intel Xeon)."]}